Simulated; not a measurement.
{"title": "A matched pair for the selective deposition of HfO₂: HfCl₄, with SiMe₂(nBu)(NMe₂) as the inhibitor, on Cu(111) and on SiO₂", "precursor": "HfCl₄ [hafnium tetrachloride]", "inhibitor": "SiMe₂(nBu)(NMe₂) [butyl(dimethylamino)dimethylsilane]", "co-reactant": "H₂O [water]", "series": ["Selective deposition: HfCl₄ [hafnium tetrachloride], after each inhibitor, on two surfaces. The first is bare Cu(111), and the second is amorphous SiO₂ with 4.1 OH per nm²"], "method": "Plane-wave PAW DFT, on periodic slabs. Learned potentials quenched any glass and proposed the poses and paths, and r²SCAN+rVV10 refined the lowest, so it gives the structures, bond lengths and charges. The other functionals' energies are single points on those structures, with hybrids only where the slab has a gap. A lower pose or path may exist, and only a few sorts of first reaction were searched. On a layer those were up to three sorts at what is left of the surface, and one attack on the inhibitor.", "known_errors": "Such calculations failed our test of whether they predict a measured selectivity. A kinetic rule, which we fixed beforehand, turned their energies into a call of growth on one surface, on the other, or with no selectivity. It was right for 22 of 50 published cases (44%), where always saying “no selectivity” is right for 25. Of the 25 selective cases it got 6 and had 3 backwards, and it called 9 of the other 25 selective. Where all the functionals agreed it was right for 19 of 38. On 24 further cases it got 11, as does that same guess. This tests the slabs, the energies and that rule together, and says nothing of any one energy's accuracy. The simpler comparisons of rates that are given here weren't tested themselves, and neither they nor the methods' agreement should be read as a forecast of whether or where a film grows. Each surface is one small, ideal patch, which is taken to stay as it is. A rate is that of the most reactive site that was found, however scarce, so a face with few such sites can seem as reactive as one with many. Steps, grain boundaries, dirt, later reactions, the precursor's decomposition in the gas and the growth of nuclei are left out, so a ratio of first steps' rates isn't a film's selectivity. This method's transition states missed our check against measurements: r²SCAN+rVV10 put 18 of 19, mostly of small molecules on silicon and metals, lower against the gas than experiments do, and was off by 0.38 eV on average (76% of their mean size, or 3.7 decades in a rate at 250 °C), and rev-vdW-DF2 by 0.30 eV (59%). A second check judged r²SCAN+rVV10's mean errors by pass marks that we fixed beforehand. Its measurements are mostly of small molecules, and its desorptions mostly of weakly bound ones, near 200 K. The 55 free-energy barriers to desorption from metals were 22% off, mostly too high, which passes, but is no better than guessing one value for all (rev-vdW-DF2 was 30% off, mostly too low, and misses). Without Au and Ag r²SCAN+rVV10's error is 32%, which would miss. The 31 on bare oxides and graphite were 18% off, which passes (rev-vdW-DF2 was 29% off, and misses). The 20 prefactors of desorption were 1.5 decades off, mostly too high, which only just passes, but is no better than guessing one value for all. The 16 free-energy barriers to a first reaction on metals were 26% off, mostly too low, which misses (rev-vdW-DF2 was 26% off, mostly too low, and misses). The 14 free-energy barriers to a layer's decomposition on metals were 51% off, mostly too high, which misses, and is no better than guessing one value for all (rev-vdW-DF2 was 50% off, and misses). The worst was four times too high, in a perfect layer that left its fragments no free site, and 3 more layers gave no value. The 10 chances that a precursor reacts at a collision were 4.2 decades off, too high in 8, which misses, and is no better than guessing one value for all (rev-vdW-DF2 was 4.0 decades off, too high in 8, and misses). About half of those references are our estimates from the dose that saturates a face, whereas the calculation is for its best site. The 12 chances that H₂ or CH₄ reacts at a collision with a metal were 1.6 decades off, too high in 12, which passes (rev-vdW-DF2 was 1.0 decades off, too high in 10, and passes). The 43 full layers' densities were 27% off, which misses. On metals the outcome was right for 42 of 43 molecules that react on heating, and 18 of 27 that leave whole, which misses. Another 5 of its slowest cases hadn't ended. No rate was checked for a precursor of Mo, Ru or Hf, on a native oxide, or for any precursor on a layer. The SiO₂ slab isn't in its lowest form. The values here count from the slab as it was prepared, unless they say otherwise.", "definitions": "Energies are electronic ones, in eV, with no zero-point term. A binding energy, a top and a reaction energy count from the surface and the molecule apart, and are negative where they lie lower. A reaction's top is its highest saddle, or what stands in for one, and its products may lie higher still. Its barrier is that top above the whole molecule's bound state, as it's given. No barrier was searched between that state and the gas or a path's start, so the desorption barrier is taken as the binding's size. A reaction's values are those of the site where its path was followed, and its product may lie lower at another. A table of the fastest reaction's rates takes each method's own fastest at each temperature. But on a layer each reaction's way in from the gas was followed too, and gives the top where it's the harder step. A layer's loss counts from the intact layer, with any co-reactant apart. It's that of one of the better-held molecules, so a weaker one may go sooner, and the last ones later. A method that has no value for it is given r²SCAN+rVV10's in the fates. Those and the uptakes are a freshly dosed layer's, before any co-reactant. A star marks what is bound to the surface, and ·H a molecule or ligand that has taken up a hydrogen.", "rates": {"about": "Rates are by transition-state theory, from each named method's energies on r²SCAN+rVV10's structures, with a value for each temperature. The spread is the range of the methods' logarithms. rev-vdW-DF2 and optB88-vdW are close kin, so their agreement shows little. Gases are ideal, with their translation, rigid rotation, symmetry number and spin. Calculated vibrations are r²SCAN+rVV10's harmonic ones, of the whole molecule and of the surface's light atoms that it engages. A small imaginary one counts as real, and any under 50 cm⁻¹ is raised to that. Vibrations from the clean face are r²SCAN+rVV10's harmonic ones for the same sort of state without the inhibitor, so they leave out any entropy that crowding takes. Estimated vibrations come from a rule of ours, which turns a gas's rigid motions into soft vibrations and is fitted to calculated ones, so their prefactors are only typical ones. On 919 calculated states, most of them outside that fit, it misses the free energy's thermal part by 12% on average (about 13-fold in a rate at 280 °C), and by far more with bulky ligands, so it's shifted to match a like calculated state where there is one. Every site is taken to cover 0.2 nm², to match the calculated one, to ignore its neighbours and to trap each molecule that strikes it while it's empty. Desorption follows from that by detailed balance. “At once” marks a constant over kT/h, about 10¹³ s⁻¹, where this theory fails and no spread is given. A reaction's rate is how fast an unreacted site is converted for good, if that were its only reaction. A product can fall back until its by-product leaves, or until a further step uses it up, which is assumed to take a second. Only the time that a site spends unreacted is counted, so a rate can exceed that step's. A layer's group that leaves as a molecule counts as lost only once it's in the gas. An H atom that splits off an arriving molecule on a metal is assumed not to return. The rate includes the wait for a molecule, so it can't exceed the collisions, and methods that all reach that limit may still differ on the barrier. Tunnelling, other conformers and a weakly bound molecule's free gliding are left out, so the spread isn't the whole error. These are single steps on an ideal face, and not rates of growth.", "celsius": [150, 250, 350], "pressures_Pa": {"precursor": 10, "inhibitor": 100, "co-reactant": 100}}, "surfaces": {"Cu(111)": {"is": "bare Cu(111)", "work_function_eV": {"r²SCAN+rVV10": 4.93}}, "SiO₂": {"is": "amorphous SiO₂ with 4.1 OH per nm²", "note": "This is one patch of 1.5 nm² of one glass, whose sites differ from each other and from other patches'. It has strained small rings, and hollows about 5 Å deep.", "slab's_band_edges_from_the_vacuum_eV": {"r²SCAN+rVV10": {"highest_filled": -8.15, "lowest_empty": -1.93}, "HSE06-D3(BJ)": {"highest_filled": -9.09, "lowest_empty": -1.75}}}}, "precursor_on_the_clean_surfaces": {"Cu(111)": {"cell": "0.88 nm², 64 atoms before the gas, 4×4 k-points and 510 eV", "whole_molecule": {"held_by": "4 bonds between its Hf and the face's Cu and 3 bonds between its Cl and the face's Cu", "shortest_distances_Å": {"its Hf to the face's Cu": 2.51, "its Cl to the face's Cu": 2.43}, "its_most_stretched_bond": "Hf–Cl, by 8%", "bader_charge_of_the_bound_molecule_e": -0.3, "binding_energy_eV": {"r²SCAN+rVV10": -1.24, "rev-vdW-DF2": -0.72, "optB88-vdW": -0.78, "spread": "0.52 eV (42%)"}, "vibrations": "calculated", "desorption": {"log10_prefactor_per_second_at_250_C": 16.5, "log10_rate_constant_per_second": {"r²SCAN+rVV10": [3.0, 5.6, 7.4], "rev-vdW-DF2": [9.2, 10.6, 11.6], "optB88-vdW": [8.5, 10.1, 11.1], "spread": [6.2, 5.0, 4.2]}}}, "fastest_reaction_by_r²SCAN+rVV10_at_250_C": {"equation": "HfCl₄ → HfCl₃* + Cl*", "doubts": ["Some of these results are doubtful; see the notes after them."], "sort": "scission of its Hf–Cl bond", "lengths_at_its_top_Å": {"Hf–Cl, parting": 2.95}, "bader_charge_of_the_gas's_atoms_at_its_end_e": -0.21, "reaction_energy_eV": {"r²SCAN+rVV10": -1.19, "rev-vdW-DF2": -0.71, "optB88-vdW": -0.77, "spread": "0.48 eV (40%)"}, "vibrations": "calculated", "log10_prefactor_per_second_at_250_C": 12.8, "notes_on_the_results": {"doubts": ["By r²SCAN+rVV10 at 250 °C its product mostly falls back, so its rate rests on the assumed further step, and would be higher if that is quicker, as when its parts move apart on the metal or one of them desorbs."]}}}, "SiO₂": {"cell": "1.45 nm², 101 atoms before the gas, 1×1 k-points and 540 eV", "whole_molecule": {"held_by": "2 bonds between its Hf and the face's O and 2 hydrogen bonds between its Cl and the face's H", "shortest_distances_Å": {"its Hf to the face's O": 2.32, "its Cl to the face's H": 2.36}, "its_most_stretched_bond": "Hf–Cl, by 6%", "bader_charge_of_the_bound_molecule_e": -0.04, "binding_energy_eV": {"r²SCAN+rVV10": -1.32, "rev-vdW-DF2": -1.03, "optB88-vdW": -1.28, "HSE06-D3(BJ)": -1.36, "ωB97M-V": -1.44, "spread": "0.41 eV (31%)"}, "vibrations": "calculated", "desorption": {"log10_prefactor_per_second_at_250_C": 17.4, "log10_rate_constant_per_second": {"r²SCAN+rVV10": [3.0, 5.7, 7.6], "rev-vdW-DF2": [6.4, 8.5, 9.9], "optB88-vdW": [3.5, 6.2, 8.0], "HSE06-D3(BJ)": [2.5, 5.4, 7.3], "ωB97M-V": [1.6, 4.6, 6.7], "spread": [4.8, 3.9, 3.2]}}}, "fastest_reaction_by_r²SCAN+rVV10_at_250_C": {"equation": "O–H* + HfCl₄ → O–HfCl₃* + HCl", "sort": "exchange of its Cl with the face's O–H", "lengths_at_its_top_Å": {"O–H, parting": 1.39, "H–Cl, forming": 1.43, "Hf–O, forming": 2.1}, "reaction_energy_with_the_by_product_in_the_gas_eV": {"r²SCAN+rVV10": -0.56, "rev-vdW-DF2": -0.43, "optB88-vdW": -0.59, "HSE06-D3(BJ)": -0.66, "ωB97M-V": -0.67, "spread": "0.24 eV (43%)"}, "desorption_barrier_of_the_by_product_eV": {"r²SCAN+rVV10": 0.5, "rev-vdW-DF2": 0.4, "optB88-vdW": 0.49, "HSE06-D3(BJ)": 0.43, "ωB97M-V": 0.49, "spread": "0.10 eV (20%)"}, "vibrations": "calculated", "log10_prefactor_per_second_at_250_C": 12.5}}}, "inhibitor_on_the_clean_surfaces": {"Cu(111)": {"cell": "1.48 nm², 108 atoms before the gas, 3×3 k-points and 510 eV", "whole_molecule": {"held_by": "1 bond between its N and the face's Cu", "shortest_distances_Å": {"its N to the face's Cu": 2.3}, "its_most_stretched_bond": "Si–N, by 4%", "bader_charge_of_the_bound_molecule_e": -0.01, "binding_energy_eV": {"r²SCAN+rVV10": -1.31, "rev-vdW-DF2": -0.95, "optB88-vdW": -1.15, "spread": "0.36 eV (27%)"}, "vibrations": "calculated", "desorption": {"log10_prefactor_per_second_at_250_C": 19.3, "log10_rate_constant_per_second": {"r²SCAN+rVV10": [4.3, 7.2, 9.1], "rev-vdW-DF2": [8.6, 10.7, 12.0], "optB88-vdW": [6.2, 8.8, 10.4], "spread": [4.3, 3.5, 2.9]}}}, "fastest_reaction_by_r²SCAN+rVV10_at_250_C": {"equation": "SiMe₂(nBu)(NMe₂) → C₈H₂₀NSi* + H*, by C–H scission", "doubts": ["Some of these results are doubtful; see the notes after them."], "sort": "scission of one of its C–H bonds", "lengths_at_its_top_Å": {"C–H, parting": 1.68}, "bader_charge_of_the_gas's_atoms_at_its_end_e": -0.66, "reaction_energy_eV": {"r²SCAN+rVV10": -1.04, "rev-vdW-DF2": -0.41, "optB88-vdW": -0.48, "spread": "0.63 eV (61%)"}, "vibrations": "calculated", "log10_prefactor_per_second_at_250_C": 12.0, "notes_on_the_results": {"doubts": ["By r²SCAN+rVV10 at 250 °C its H could return within a second, so its rate holds only if that H is carried off.", "Another proposed path, which might be lower, came to nothing in DFT.", "Its reaction energy is that of a lower form of the product, to which no way was calculated."]}}, "other_reactions": [{"equation": "SiMe₂(nBu)(NMe₂) → SiMe₂(nBu)* + NMe₂*", "r²SCAN+rVV10": {"reaction_energy_eV": -0.8}}]}, "SiO₂": {"cell": "1.45 nm², 101 atoms before the gas, 1×1 k-points and 540 eV", "whole_molecule": {"held_by": "1 hydrogen bond between its N and the face's H", "shortest_distances_Å": {"its N to the face's H": 1.46}, "its_most_stretched_bond": "Si–N, by 4%", "bader_charge_of_the_bound_molecule_e": 0.16, "binding_energy_eV": {"r²SCAN+rVV10": -1.21, "rev-vdW-DF2": -1.17, "optB88-vdW": -1.47, "HSE06-D3(BJ)": -1.28, "ωB97M-V": -1.17, "spread": "0.30 eV (25%)"}, "vibrations": "calculated", "desorption": {"log10_prefactor_per_second_at_250_C": 19.7, "log10_rate_constant_per_second": {"r²SCAN+rVV10": [6.0, 8.6, 10.4], "rev-vdW-DF2": [6.5, 9.0, 10.7], "optB88-vdW": [2.8, 6.1, 8.2], "HSE06-D3(BJ)": [5.1, 7.9, 9.8], "ωB97M-V": [6.4, 9.0, 10.7], "spread": [3.7, 2.9, 2.5]}}}, "fastest_reaction_by_r²SCAN+rVV10_at_250_C": {"equation": "O–H* + SiMe₂(nBu)(NMe₂) → O–SiMe₂(nBu)* + HNMe₂", "sort": "exchange of its NMe₂ with the face's O–H", "lengths_at_its_top_Å": {"O–H, parting": 1.63, "H–N, forming": 1.02, "Si–O, forming": 1.86}, "reaction_energy_with_the_by_product_in_the_gas_eV": {"r²SCAN+rVV10": -1.2, "rev-vdW-DF2": -1.11, "optB88-vdW": -1.33, "HSE06-D3(BJ)": -1.29, "ωB97M-V": -1.23, "spread": "0.22 eV (18%)"}, "desorption_barrier_of_the_by_product_eV": {"r²SCAN+rVV10": 0.33, "rev-vdW-DF2": 0.29, "optB88-vdW": 0.4, "HSE06-D3(BJ)": 0.33, "ωB97M-V": 0.34, "spread": "0.11 eV (33%)"}, "vibrations": "calculated", "log10_prefactor_per_second_at_250_C": 11.9}, "other_reactions": [{"equation": "SiMe₂(nBu)(NMe₂) → SiC₈H₂₁N(H)*, with what it took from the face in brackets", "doubts": ["Some of these results are doubtful; see the notes after them."], "r²SCAN+rVV10": {"reaction_energy_eV": -1.52}, "notes_on_the_results": {"doubts": ["At 250 °C its product mostly falls back.", "Its saddle is very loose, or another motion's."]}}]}}, "inhibitor_layers": {"Cu(111)": {"form": "a layer of SiC₈H₂₀N from SiMe₂(nBu)(NMe₂), held by C–Cu and N–Cu bonds (SiMe₂(nBu)(NMe₂) → SiC₈H₂₀N* + ½ H₂)", "molecules_in_the_cell": 2, "molecules_per_nm2": 1.3, "height_Å": 5.4, "bonds_to_the_face": {"C–Cu": {"for_each_molecule": 3.0, "mean_Å": 2.25}, "N–Cu": {"for_each_molecule": 1.0, "mean_Å": 2.27}}, "share_of_the_face_hidden_from_above": 0.78, "widest_opening_from_above_Å": 4.0, "widest_opening_with_one_missing_Å": 6.5, "energy_of_adding_the_first_eV": {"r²SCAN+rVV10": -0.7, "rev-vdW-DF2": -0.22, "optB88-vdW": -0.32, "spread": "0.48 eV (69%)"}, "loss_by_heat": {"equation": "C₈H₂₀NSi* → CH₂* + C₇H₁₈NSi*", "doubts": ["Its top is the highest structure on the lowest way through all that DFT's search calculated, and may be no true saddle.", "Only the scission of one of each molecule's Si–C bonds was searched. Its other bonds may part far sooner.", "Some of these results are doubtful; see the notes after them."], "reaction_energy_eV": {"r²SCAN+rVV10": 0.9, "rev-vdW-DF2": 0.94, "optB88-vdW": 1.03, "spread": "0.13 eV (14%)"}, "vibrations": "estimated", "log10_rate_of_crossing_its_top_per_molecule_per_second": {"r²SCAN+rVV10": [-4.0, -0.7, 1.6], "rev-vdW-DF2": [-3.4, -0.2, 2.0], "optB88-vdW": [-3.8, -0.5, 1.8], "spread": [0.6, 0.5, 0.4]}, "notes_on_the_results": {"doubts": ["An approximate top stands in for its transition state, so its rate is rough. By r²SCAN+rVV10 at 250 °C its product mostly falls back, so its rate of crossing is an upper limit on its decomposing by this path.", "Its top has no imaginary vibration among the atoms that were moved, so it's very flat, or needs more of the face to move.", "In C₈H₂₀NSi* → CH₂* + C₇H₁₈NSi* nothing was followed to the gas. Its products were reached by no joined path, and may still lie far above their lowest places. So the molecule may decompose nearly as fast as it crosses that top."]}}, "loss_by_H₂O": {"equation": "C₈H₂₀NSi* + H₂O → SiMe₂(nBu)(NMe₂) + OH*", "reaction_energy_with_the_by_product_in_the_gas_eV": {"r²SCAN+rVV10": 0.53, "rev-vdW-DF2": 0.38, "optB88-vdW": 0.55, "spread": "0.17 eV (32%)"}, "vibrations": "calculated", "log10_rate_per_molecule_per_second": {"r²SCAN+rVV10": [-6.2, -4.6, -3.5], "rev-vdW-DF2": [-7.3, -5.5, -4.3], "optB88-vdW": [-6.8, -5.1, -3.9], "spread": [1.1, 0.9, 0.8]}}}, "SiO₂": {"form": "a layer of SiC₆H₁₅ from SiMe₂(nBu)(NMe₂), held by Si–O bonds, in place of some of the face's H (SiMe₂(nBu)(NMe₂) + H* → SiC₆H₁₅* + C₂H₇N)", "molecules_in_the_cell": 3, "molecules_per_nm2": 2.1, "height_Å": 4.3, "bonds_to_the_face": {"Si–O": {"for_each_molecule": 1.0, "mean_Å": 1.68}}, "share_of_the_face_hidden_from_above": 0.86, "widest_opening_from_above_Å": 1.8, "widest_opening_with_one_missing_Å": 5.6, "face's_protons_left_in_the_cell": {"O–H": 3}, "energy_of_adding_the_first_eV": {"r²SCAN+rVV10": -1.31, "rev-vdW-DF2": -1.19, "optB88-vdW": -1.46, "HSE06-D3(BJ)": -1.39, "ωB97M-V": -1.35, "spread": "0.27 eV (21%)"}, "loss_by_heat": {"equation": "C₆H₁₅OSi* + H* → C₆H₁₆OSi", "doubts": ["Some of these results are doubtful; see the notes after them."], "reaction_energy_with_the_by_product_in_the_gas_eV": {"r²SCAN+rVV10": 2.97, "rev-vdW-DF2": 2.71, "optB88-vdW": 3.21, "HSE06-D3(BJ)": 3.0, "ωB97M-V": 3.1, "spread": "0.50 eV (17%)"}, "vibrations": "calculated and estimated", "log10_rate_per_molecule_per_second": {"r²SCAN+rVV10": [-14.3, -7.8, -3.7], "rev-vdW-DF2": [-11.2, -5.3, -1.9], "optB88-vdW": [-17.1, -10.1, -5.3], "HSE06-D3(BJ)": [-14.7, -8.1, -3.7], "ωB97M-V": [-15.8, -9.0, -4.5], "spread": [5.9, 4.8, 3.4]}, "notes_on_the_results": {"doubts": ["A stretch of its way has no located saddle, and a higher one may lie there.", "Its top has no imaginary vibration among the atoms that were moved, so it's very flat, or needs more of the face to move.", "One of its bonds parts where no saddle was located, so its saddle is that of another stage."]}}, "loss_by_H₂O": {"equation": "C₆H₁₅Si* + H₂O → C₆H₁₆OSi + H*", "doubts": ["Some of these results are doubtful; see the notes after them."], "reaction_energy_with_the_by_product_in_the_gas_eV": {"r²SCAN+rVV10": 0.84, "rev-vdW-DF2": 0.82, "optB88-vdW": 1.13, "HSE06-D3(BJ)": 0.98, "ωB97M-V": 0.97, "spread": "0.31 eV (37%)"}, "vibrations": "calculated", "log10_rate_per_molecule_per_second": {"r²SCAN+rVV10": [-10.7, -8.4, -6.9], "rev-vdW-DF2": [-10.5, -8.3, -6.7], "optB88-vdW": [-10.1, -8.0, -6.5], "HSE06-D3(BJ)": [-12.3, -9.7, -8.0], "ωB97M-V": [-11.2, -8.9, -7.3], "spread": [2.2, 1.7, 1.5]}, "notes_on_the_results": {"doubts": ["A stretch of its way has no located saddle, and a higher one may lie there."]}}}}, "precursor_on_a_full_layer": {"Cu(111)": {"note": "These take the layer as given, though r²SCAN+rVV10 doesn't show it to stay at 350 °C.", "cell": "1.48 nm², with 168 atoms in the slab and its layer, 2×2 k-points and a cutoff of 510 eV", "doubts": ["Some of these results are doubtful; see the notes after them."], "whole_molecule": {"held_by": "no bond or hydrogen bond, going by distances", "shortest_distances_Å": {"its Cl to the face's Cu": 3.29}, "height_of_its_Hf_above_the_undisturbed_layer's_highest_heavy_atom_Å": 0.8, "bader_charge_of_the_bound_molecule_e": -0.04, "binding_energy_eV": {"r²SCAN+rVV10": -0.56, "rev-vdW-DF2": -0.5, "optB88-vdW": -0.71, "spread": "0.21 eV (37%)"}, "vibrations": "estimated", "desorption": {"log10_prefactor_per_second_at_250_C": 16.5, "log10_rate_constant_per_second": {"r²SCAN+rVV10": [11.1, 12.1, 12.8], "rev-vdW-DF2": [11.8, 12.7, "at once"], "optB88-vdW": [9.3, 10.7, 11.6], "spread": [2.5, 2.0, null]}}}, "other_reactions": [{"equation": "[C₈H₂₀NSi]* + HfCl₄ → Cl* + [C₈H₂₀NSi]HfCl₃*, where the inhibitor's group is in square brackets", "r²SCAN+rVV10": {"reaction_energy_eV": 0.28}, "notes_on_the_results": {"doubts": ["At 250 °C its product mostly falls back."]}}], "notes_on_the_results": {"doubts": ["The whole precursor also has a lower state between the inhibitors. In r²SCAN+rVV10 it lies at -1.18 eV from the gas, and a held structure on that way in at -0.58. The rates don't wait in it, and so may be too high where it's cool."]}}, "SiO₂": {"cell": "1.45 nm², with 164 atoms in the slab and its layer, 1×1 k-points and a cutoff of 540 eV", "whole_molecule": {"held_by": "bonding of its Hf to the face's O and hydrogen bonding of its Cl to the face's H", "shortest_distances_Å": {"its Cl to the face's H": 2.54, "its Hf to the face's O": 2.32}, "height_of_its_Hf_above_the_undisturbed_layer's_highest_heavy_atom_Å": -2.1, "bader_charge_of_the_bound_molecule_e": -0.02, "binding_energy_eV": {"r²SCAN+rVV10": -0.8, "rev-vdW-DF2": -0.63, "optB88-vdW": -0.89, "HSE06-D3(BJ)": -0.94, "ωB97M-V": -0.96, "spread": "0.33 eV (41%)"}, "vibrations": "estimated", "desorption": {"log10_prefactor_per_second_at_250_C": 17.3, "log10_rate_constant_per_second": {"r²SCAN+rVV10": [7.8, 9.6, 10.8], "rev-vdW-DF2": [9.9, 11.3, 12.3], "optB88-vdW": [6.7, 8.7, 10.1], "HSE06-D3(BJ)": [6.1, 8.3, 9.7], "ωB97M-V": [5.9, 8.1, 9.5], "spread": [4.0, 3.2, 2.8]}}}, "other_reactions": [{"equation": "O–[C₆H₁₅Si]* + HfCl₄ → O–HfCl₃* + [C₆H₁₅Si]Cl, where the inhibitor's group is in square brackets"}]}}, "precursor_on_a_layer_with_one_molecule_missing": {"Cu(111)": {"note": "These take the layer as given, though r²SCAN+rVV10 doesn't show it to stay at 350 °C.", "cell": "1.48 nm², with 138 atoms in the slab and its layer, 2×2 k-points and a cutoff of 510 eV", "not_searched": ["No further reaction was searched, since in the learned potential the precursor reacts freely with the face itself."], "whole_molecule": {"held_by": "bonding of its Hf to the face's Cu and bonding of its Cl to the face's Cu", "shortest_distances_Å": {"its Cl to the face's Cu": 2.46, "its Hf to the face's Cu": 2.6}, "height_of_its_Hf_above_the_undisturbed_layer's_highest_heavy_atom_Å": -2.3, "bader_charge_of_the_bound_molecule_e": -0.31, "binding_energy_eV": {"r²SCAN+rVV10": -1.54, "rev-vdW-DF2": -1.05, "optB88-vdW": -1.18, "spread": "0.49 eV (32%)"}, "vibrations": "estimated", "desorption": {"log10_prefactor_per_second_at_250_C": 16.8, "log10_rate_constant_per_second": {"r²SCAN+rVV10": [-0.8, 2.6, 4.9], "rev-vdW-DF2": [5.0, 7.3, 8.8], "optB88-vdW": [3.5, 6.1, 7.8], "spread": [5.8, 4.7, 3.9]}}}, "fastest_reaction_by_r²SCAN+rVV10_at_250_C": {"equation": "HfCl₄ → HfCl₃* + Cl*", "doubts": ["Some of these results are doubtful; see the notes after them."], "sort": "scission of its Hf–Cl bond", "lengths_at_its_top_Å": {"Hf–Cl, parting": 3.25}, "reaction_energy_eV": {"r²SCAN+rVV10": -1.49, "rev-vdW-DF2": -1.0, "optB88-vdW": -1.12, "spread": "0.49 eV (33%)"}, "vibrations": "from the clean face and estimated", "log10_prefactor_per_second_at_250_C": 13.1, "notes_on_the_results": {"doubts": ["By r²SCAN+rVV10 at 250 °C its product mostly falls back, so its rate rests on the assumed further step, and would be higher if that is quicker, as when its parts move apart on the metal or one of them desorbs."]}}}, "SiO₂": {"cell": "1.45 nm², with 143 atoms in the slab and its layer, 1×1 k-points and a cutoff of 540 eV", "whole_molecule": {"held_by": "bonding of its Hf to the face's O and hydrogen bonding of its Cl to the face's H", "shortest_distances_Å": {"its Cl to the face's H": 2.5, "its Hf to the face's O": 2.36}, "height_of_its_Hf_above_the_undisturbed_layer's_highest_heavy_atom_Å": -2.7, "bader_charge_of_the_bound_molecule_e": -0.02, "binding_energy_eV": {"r²SCAN+rVV10": -0.93, "rev-vdW-DF2": -0.76, "optB88-vdW": -1.03, "HSE06-D3(BJ)": -1.06, "ωB97M-V": -1.02, "spread": "0.30 eV (32%)"}, "vibrations": "estimated", "desorption": {"log10_prefactor_per_second_at_250_C": 17.8, "log10_rate_constant_per_second": {"r²SCAN+rVV10": [6.6, 8.7, 10.2], "rev-vdW-DF2": [8.5, 10.3, 11.5], "optB88-vdW": [5.3, 7.7, 9.3], "HSE06-D3(BJ)": [5.1, 7.5, 9.1], "ωB97M-V": [5.5, 7.9, 9.5], "spread": [3.4, 2.8, 2.4]}}}, "fastest_reaction_by_r²SCAN+rVV10_at_250_C": {"equation": "O–H* + HfCl₄ → O–HfCl₃* + HCl", "sort": "exchange of its Cl with the face's O–H", "lengths_at_its_top_Å": {"O–H, parting": 1.39, "H–Cl, forming": 1.43, "Hf–O, forming": 2.04}, "reaction_energy_with_the_by_product_in_the_gas_eV": {"r²SCAN+rVV10": -0.32, "rev-vdW-DF2": -0.29, "optB88-vdW": -0.5, "HSE06-D3(BJ)": -0.5, "ωB97M-V": -0.42, "spread": "0.21 eV (66%)"}, "desorption_barrier_of_the_by_product_eV": {"r²SCAN+rVV10": 0.35, "rev-vdW-DF2": 0.28, "optB88-vdW": 0.36, "HSE06-D3(BJ)": 0.3, "ωB97M-V": 0.33, "spread": "0.08 eV (23%)"}, "vibrations": "calculated and from the clean face and estimated", "log10_prefactor_per_second_at_250_C": 13.1}, "other_reactions": [{"equation": "O–[C₆H₁₅Si]* + HfCl₄ → O–HfCl₃* + [C₆H₁₅Si]Cl, where the inhibitor's group is in square brackets", "r²SCAN+rVV10": {"reaction_energy_with_the_by_product_in_the_gas_eV": -0.08}}]}}, "comparison": {"about": "These are calculated steps on ideal slabs, and no forecast of whether or where a film grows, even where the methods agree. A rule that we built on such steps called 22 of 50 published cases of selective deposition rightly (44%), where always saying “no selectivity” gets 25. What follows comes from the same states as the rates above. The precursor's uptake is how often an empty site gains it for at least a second. Where the bound molecule stays that long, every collision is assumed to count, less any that a calculated saddle before that state turns back. Otherwise it's the collisions times the chance of its likeliest reaction that leaves its central atom there. It has a range where a product can fall back or carry that atom off, or where the whole molecule, if it ignored its neighbours, would fill most sites but leaves within a second, as the further step that uses that state up takes a second or no time. Where r²SCAN+rVV10 has a by-product leave within that second, its calculated exit is the further step, and gives no range. By our own criterion the inhibitor stays where a lone molecule takes the layer's form within 100 s at 100 Pa, and then can't return to the gas within a second. A form that loses an H to a metal, or an acidic one to a bare metallic nitride's N or a metal's adsorbed O (whose hop to the metal is assumed), stays instead unless it's over 0.2 eV uphill in free energy, with that H adsorbed or gone as H₂ at 0.1 Pa, and always where we lack the H's energy. The layer is then taken to be complete, unless heat removes one of its molecules, or takes one over the top of a scission on a metal (other than a β hydrogen's), within a second, which may only thin it, and the precursor then has no rate. Nor has it where a form that wouldn't last crosses such a top, or loses one of two fragments other than H, sooner than it returns to the gas. Otherwise, where no form stays the surface is taken to be clean, though a few molecules may still break there, and where only another form does, whose layer wasn't calculated, the precursor has no rate. A layer is full by our own cut-off on what a further molecule gains, and a missing molecule's site is as it was before the inhibitor came. Further bonds, cross-links and reactions of a molecule's leftover ligands are left out, and only a few sorts of loss were searched. A form that has given off a by-product is assumed not to return, though on a hydroxylated oxide it might, by taking a neighbouring OH's proton.", "the_inhibitor's_fate": {"Cu(111)": {"note": "These leave out a possible way of decomposing, which wasn't searched.", "r²SCAN+rVV10": ["stays", "stays only if its by-product can't return", "doesn't stay"], "rev-vdW-DF2": ["doesn't stay", "doesn't stay", "doesn't stay"], "optB88-vdW": ["doesn't stay", "doesn't stay", "doesn't stay"]}, "SiO₂": {"r²SCAN+rVV10": ["stays", "stays", "stays"], "rev-vdW-DF2": ["stays", "stays", "stays"], "optB88-vdW": ["stays", "stays", "stays"], "HSE06-D3(BJ)": ["stays", "stays", "stays"], "ωB97M-V": ["stays", "stays", "stays"]}}, "log10_of_the_precursor's_uptake_on_Cu(111)_over_that_on_SiO₂": {"without the inhibitor": {"r²SCAN+rVV10": ["-3.0 to 0.0", "-5.5 to 0.0", "-7.1 to 0.0"], "rev-vdW-DF2": ["-8.7 to 0.1", "-9.8 to 0.4", "-10.1 to 0.9"], "optB88-vdW": ["-8.1 to 0.0", "-9.6 to 0.0", "-10.5 to 0.0"], "spread": [5.7, 4.3, 3.4]}}, "at_250_C": {"the inhibitor": "By r²SCAN+rVV10, on Cu(111) the inhibitor stays only if its by-product can't return, and on SiO₂ it stays. On Cu(111) the layer's form lasts only if the H that it loses is carried off. On Cu(111) heat breaks up a better-held molecule of the layer in very roughly 10^1 s (C₈H₂₀NSi* → CH₂* + C₇H₁₈NSi*, +0.9 eV), though its fragments may rejoin. What that leaves can differ from the calculated gap. On Cu(111) the full layer's free energy is about 0.2 eV a cell above that of the clean face, with its by-product at 0.1 Pa, so it may not fill. On Cu(111) the layer may decompose far sooner than calculated, by a scission that wasn't searched. On SiO₂ one more molecule would still lower the free energy, by about 0.7 eV, so a real layer may be denser, and may block better. By rev-vdW-DF2 and optB88-vdW, on Cu(111) it doesn't stay.", "without the inhibitor": "By r²SCAN+rVV10, on Cu(111) the precursor is taken up by reacting (HfCl₄ → HfCl₃* + Cl*), at about 10^-1 s⁻¹, or at about 10^4 s⁻¹ if that product, which can fall back, is used up at once. On SiO₂ the precursor is taken up by reacting (O–H* + HfCl₄ → O–HfCl₃* + HCl), at about 10^4 s⁻¹. Its calculated uptake is left undecided between the two by all 3 methods."}}, "run_times": {"about": "Measured hours of all the calculations that this pair draws on, most of which other records share. A card is a GPU.", "programs": ["dft", "dft", "PET-MAD-S 1.6.0", "dft-python", "simple-dftd3 1.7"], "r²SCAN+rVV10": {"core_hours": 2445.17}, "rev-vdW-DF2": {"core_hours": 255.88}, "optB88-vdW": {"core_hours": 230.64}, "HSE06-D3(BJ)": {"core_hours": 55.84, "card_hours": 0.06}, "ωB97M-V": {"core_hours": 213.04, "card_hours": 0.11}, "searches, and other runs": {"core_hours": 604.8, "card_hours": 0.21}}}